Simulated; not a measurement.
{"formula": "WS2", "space_group": "P6_3/mmc", "property": "band gap", "method": {"name": "HSE06, without phonons or spin–orbit coupling, but for the values that name the coupling", "program": "dft", "known_error": "In our tests on 150 semiconductors to which it gave 1 to 4 eV, HSE06 missed the measured gap by 0.3 eV on average, and was up to about 1 eV too narrow in ionic ones."}, "notes": ["HSE06's band edges were sought on its k-mesh, at points where the ground state's bands lie at or near their edges, and where its own levels pointed to a narrower gap. So a place that symmetry doesn't fix is usually taken from those bands, and is only rough.", "The change that spin–orbit coupling makes to the gap is from HSE06 made self-consistent with it.", "In our tests on 16 gaps under 4 eV, HSE06 with the coupling was 0.2 eV narrower than measured on average, and it can be 1 eV narrower in an ionic crystal.", "Coordinates of k are in the reciprocal axes of the conventional cell."], "values": {"band_gap_eV": 1.57, "gap_type": "indirect", "valence_top_at": "Γ", "conduction_bottom_at": "near k = (0.17, 0.17, 0)", "least_direct_gap_eV": 2.25, "least_direct_gap_at": "K", "band_gap_with_spin_orbit_eV": 1.52, "least_direct_gap_with_spin_orbit_eV": 2.03}, "measured": ["The measured band gap is 1.4 eV, at room temperature, from an ionic-liquid-gated transistor's threshold voltages, on thin flakes, taken here to be of the form with space group P6_3/mmc (Braga et al., arXiv:1302.1360, 2013).", "The measured least direct gap is about 1.97 eV, as the A exciton's energy, at an unstated temperature, by spectroscopic ellipsometry, on exfoliated multilayer flakes (Munkhbat et al., ACS Photonics, 2022).", "A measured gap includes the effects of vibrations and of spin–orbit coupling, which usually narrow it, and an optical one is lower again by the exciton's binding. Where the gap is indirect, a value that isn't said to be direct or indirect may be the lowest direct gap.", "Measured: band gap 1.35 eV (2H, bulk).", "Measured: band gap 1.35 eV (2H).", "Measured: band gap 1.4 eV (layered van der Waals crystal, 300 K, ionic liquid-gated ambipolar transistor transfer curves).", "Measured: smallest direct gap 2.0 eV (300 K, A exciton transition energy, exciton binding not added).", "Measured: smallest direct gap 1.97 eV (spectroscopic ellipsometry)."], "structure": {"cell": {"a": 3.17, "c": 12.492}, "sites": [["W", "2c", "1/3", "2/3", 0.25], ["S", "4f", "1/3", "2/3", 0.6249]], "relaxed_in": "r²SCAN+rVV10", "starting_structure": "a measured one from the Crystallography Open Database"}, "ground_state": {"method": "r²SCAN+rVV10", "program": "dft", "energy_above_hull_meV_per_atom": 0, "band_gap_eV": 1.13, "band_gap_with_spin_orbit_eV": 1.08, "magnetic_order": "none"}, "run_times": {"this_property": ["HSE06 single point with band energies, 2 runs (6 atoms): 6 s (54 k-points, bands at 1 k-point) and 17 s (243 k-points, bands at 2 k-points) on 16 vCPUs (AMD EPYC).", "HSE06+SOC single point with band energies (6 atoms, 54 k-points, bands at 1 k-point): 25 s on 16 vCPUs (AMD EPYC).", "Together these used 13 vCPU-minutes."]}}